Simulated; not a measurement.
{"formula": "Au7Sn3", "space_group": "C2/m", "property": "Mössbauer parameters", "of": {"nucleus": "197Au"}, "method": {"name": "r²SCAN", "program": "dft", "known_error": "Those of linear gold(I) were 11 to 38% too small, and those of square-planar gold(III) up to 1.9 mm/s off, most of all where the measured one is near zero."}, "notes": ["Spin–orbit coupling is left out, which can move the gradients at and beside Au and Sn. In our tests it moved some heavy elements' by next to nothing, and Bi's in Bi₂Se₃ by over half.", "The line was fitted to shifts from −1.47 to +2.45 mm/s, so one outside that range may be further off."], "caution": "Some of these results are doubtful; see the notes after them.", "structure": {"cell": {"a": 19.816, "b": 3.769, "c": 5.578, "beta": 101.43}, "sites": [["Au", "2a", 0, 0, 0], ["Au", "4i", 0.1844, 0, 0.7028], ["Au", "4i", 0.3938, 0, 0.6749], ["Au", "4i", 0.4133, 0, 0.1816], ["Sn", "2c", 0, 0, 0.5], ["Sn", "4i", 0.2068, 0, 0.21]], "relaxed_in": "r²SCAN", "starting_structure": "a calculated one from the Alexandria database"}, "values": {"sites": {"Au1": {"isomer_shift_mm_per_s": null, "quadrupole_splitting_mm_per_s": 0.79, "Vzz_1e21_V_per_m2": 6.77, "asymmetry": 0.8, "Vzz_axis": "at 56° to its shortest bond (to Sn)"}, "Au2": {"isomer_shift_mm_per_s": null, "quadrupole_splitting_mm_per_s": -0.33, "Vzz_1e21_V_per_m2": -2.82, "asymmetry": 0.76, "Vzz_axis": "at 39° to its shortest bond (to Sn)"}, "Au3": {"isomer_shift_mm_per_s": null, "quadrupole_splitting_mm_per_s": -2.01, "Vzz_1e21_V_per_m2": -18.9, "asymmetry": 0.15, "Vzz_axis": "towards a neighbouring Au"}, "Au4": {"isomer_shift_mm_per_s": null, "quadrupole_splitting_mm_per_s": -1.7, "Vzz_1e21_V_per_m2": -16.0, "asymmetry": 0.11, "Vzz_axis": "towards a neighbouring Au"}}}, "ground_state": {"method": "r²SCAN", "program": "dft", "energy_above_hull_meV_per_atom": 50, "magnetic_order": "none"}, "notes_on_the_results": {"notes": ["The parameters are for atoms at rest. Velocities are for the γ ray of 77.3 keV. The splitting has the sign of eQVzz, for the ground level's tabulated quadrupole moment Q of +547 mb (Stone, IAEA, INDC(NDS)-0833, 2021). A site's number counts its element's sites in the structure's order.", "At Au1 the isomer shift comes out as +0.52 mm/s.", "At Au2 the isomer shift comes out as +3.06 mm/s.", "At Au2, a coarser mesh of k-points changes the quadrupole splitting by 0.02 mm/s.", "At Au3 the isomer shift comes out as +1.85 mm/s.", "At Au4 the isomer shift comes out as +1.50 mm/s.", "By Löwdin's projections in the DFT code, Au1's d orbitals hold 9.74 electrons, and dxy + dx²−y² − (dxz + dyz)/2 − dz² is −0.01, with z along the axis of Vzz; Au3's d orbitals hold 9.72 electrons, and dxy + dx²−y² − (dxz + dyz)/2 − dz² is 0.00, with z along the axis of Vzz; Au4's d orbitals hold 9.72 electrons, and dxy + dx²−y² − (dxz + dyz)/2 − dz² is +0.01, with z along the axis of Vzz. These counts move charge from anions to cations, so they compare only between sites with like neighbours, and to about 0.03 electron. A positive imbalance makes Vzz more positive, but uneven p orbitals, which aren't counted, often outweigh it.", "The isomer shift is against a source in Pt, from the density at the nucleus by a straight line that is fitted to the measured shifts of 12 sites. It misses those by nearly a fifth of their range, so the shift isn't given as a value."]}, "run_times": {"this_property": ["r²SCAN single point with electric field gradients (10 atoms, 2,160 k-points): 2.5 min on 16 vCPUs (Intel Xeon).", "r²SCAN single point with electric field gradients on a coarser k-mesh as a check (10 atoms, 1,080 k-points): 51 s on 16 vCPUs (Intel Xeon).", "r²SCAN single point (10 atoms, 480 k-points): 34 s on 16 vCPUs (Intel Xeon).", "Together these used 63 vCPU-minutes."]}}